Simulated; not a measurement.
{"material": "amorphous W₅₇Ti₃₅Zn₈", "family": "amorphous metals", "design": {"base": "W", "second": "Zn", "second_percent": 8, "third": "Ti", "third_percent": 35, "fourth": null, "fourth_percent": 0}, "nominal_atomic_percent": {"Ti": 35.0, "W": 57.0, "Zn": 8.0}, "method": "One cell of this glass, which learned potentials quenched from the melt and DFT then relaxed. One cell's values scatter about the glass's. So fast a quench leaves more disorder than a real glass has, and the composition may really crystallise or unmix. VASP then calculated the cells in r²SCAN at one k-point, without spin. A cell counts as relaxed if no force is over 0.15 eV/Å. For the moduli, our DFT code relaxed the atoms of this cell further, to a tolerance of 0.01 eV/Å, in r²SCAN at one k-point, at VASP's volume and with spin treated as in VASP. No atom moved by more than 0.02 Å. Our DFT code then relaxed the atoms again under each of six strains, at ±1%. A cell gives no moduli if an atom then moves by over 0.15 Å. One k-point is coarse for a metal, so a finer mesh could move the moduli either way. The moduli are Voigt's averages, an upper bound. Neighbours are counted within the mean of their solid-angle shells, and their means are over the atoms. The mean bond length averages each kind of bond's median. The formation energy is from the elements' crystals and molecules, whose runs had their own cutoff and k-meshes, with no correction.", "check_against_measurements": {"summary": "Against measurements on amorphous metals, this method's mean error, and its root-mean-square error in a change, were: density 3% high and 9% (31 cases); Young's modulus 9% low and 17% (58 cases, and 2 with no value). Over amorphous materials of all sorts, they were 1% high and 2% for 50 bond lengths, and 1% high and 13% for 53 coordination numbers. No formation energy or thermal conductivity was compared. Magnetisations were compared almost only for alloys rich in Fe, Co and Ni. The spins start parallel, so a dilute alloy can keep a moment here and really be no ferromagnet, as Co₄₅Y₅₅ did, with 0.12 T. Moduli for which DFT relaxed the atoms under strain, as here, weren't compared with measurements. In those that were, a learned potential proposed how the atoms shift, which relaxes them less fully, and so gives stiffer values. So this record's method is probably further below measured moduli, on average, than that comparison shows.", "properties": {"density": {"bar": "missed, with an error in a change of 9%, against a bar of 5.5% and 80% for predicting no change", "least_change_taken_as_resolved": "10%"}, "Young's modulus": {"bar": "unchecked", "least_change_taken_as_resolved": "22%"}}}, "atoms_in_the_cell": {"Ti": 35, "W": 57, "Zn": 8}, "density_g_per_cm3": 12.819, "youngs_modulus_gpa": 114.826, "mean_coordination": 12.52, "mean_bond_length_angstrom": 2.866, "formation_energy_ev_per_atom": 0.216, "bulk_modulus_gpa": 187.712, "shear_modulus_gpa": 41.067, "failures": [], "structure_from_the_learned_potential": {"cubic_cell_side_angstrom": 11.806, "positions_angstrom": {"Ti": [[8.876, 2.293, 3.046], [4.199, 5.918, 3.197], [4.383, 8.947, 10.329], [3.471, 1.584, 1.297], [11.727, 2.945, 3.815], [8.495, 7.035, 3.146], [7.336, 0.41, 7.137], [7.643, 9.671, 6.284], [1.403, 5.632, 8.04], [4.356, 10.66, 7.766], [9.851, 1.902, 8.007], [9.892, 4.918, 4.564], [5.993, 3.473, 2.442], [10.314, 4.326, 0.047], [11.043, 7.504, 3.966], [11.64, 7.468, 0.962], [0.082, 10.12, 2.086], [0.582, 10.193, 4.688], [2.674, 0.948, 8.188], [6.181, 5.731, 7.282], [6.76, 10.099, 9.263], [2.885, 10.563, 3.046], [3.507, 6.218, 6.156], [9.088, 8.722, 10.578], [5.646, 4.313, 9.764], [7.049, 9.612, 2.922], [9.184, 11.537, 1.951], [10.737, 6.391, 7.039], [5.381, 10.921, 4.806], [8.779, 4.632, 7.139], [1.841, 7.773, 3.274], [8.789, 6.686, 0.447], [5.907, 1.964, 11.623], [4.433, 6.572, 0.026], [6.492, 7.094, 10.045]], "W": [[6.621, 1.97, 4.744], [4.558, 8.437, 2.543], [1.483, 0.993, 3.28], [4.074, 11.786, 10.654], [6.589, 0.718, 2.378], [0.947, 2.736, 8.546], [4.161, 1.47, 3.799], [4.837, 4.065, 5.175], [1.161, 3.262, 0.99], [10.082, 11.399, 6.405], [4.699, 1.476, 6.496], [5.505, 8.237, 7.441], [2.553, 8.769, 0.814], [10.466, 8.894, 6.416], [11.623, 5.21, 2.44], [7.164, 4.565, 0.022], [3.399, 9.021, 5.39], [7.296, 4.669, 4.668], [1.866, 7.378, 10.507], [9.274, 2.26, 5.548], [0.975, 5.395, 4.808], [6.382, 6.352, 1.854], [3.463, 2.857, 10.361], [11.739, 8.637, 8.715], [8.632, 5.723, 9.692], [11.439, 1.275, 1.312], [1.128, 7.75, 6.046], [4.863, 10.877, 1.315], [11.094, 6.651, 10.215], [5.506, 1.46, 9.015], [11.4, 3.779, 6.474], [2.086, 10.331, 9.777], [1.511, 1.309, 10.777], [7.122, 11.122, 0.127], [4.01, 6.252, 9.058], [9.316, 9.113, 1.369], [3.876, 3.769, 7.836], [8.151, 11.695, 4.471], [6.792, 3.058, 7.265], [11.708, 0.029, 8.988], [10.758, 2.076, 10.615], [2.285, 2.913, 5.813], [0.372, 1.159, 6.187], [8.315, 7.167, 5.624], [10.753, 4.296, 9.052], [5.8, 7.391, 4.806], [2.795, 11.732, 5.536], [8.509, 1.961, 0.461], [9.616, 9.613, 4.007], [1.306, 10.358, 7.167], [1.384, 4.631, 10.554], [11.748, 9.61, 11.189], [2.789, 8.255, 8.072], [8.151, 3.157, 9.8], [2.681, 3.732, 3.205], [8.467, 7.832, 8.144], [9.44, 10.463, 8.681]], "Zn": [[2.101, 5.923, 1.186], [10.75, 0.417, 3.923], [1.946, 11.279, 0.676], [8.043, 0.64, 9.847], [9.833, 11.394, 11.28], [4.08, 4.134, 0.809], [6.532, 8.605, 0.395], [8.637, 4.614, 2.154]]}}, "structure_relaxed_by_dft": {"cubic_cell_side_angstrom": 11.798, "positions_angstrom": {"Ti": [[8.871, 2.325, 2.96], [4.209, 5.854, 3.164], [4.426, 8.929, 10.297], [3.458, 1.578, 1.25], [11.683, 2.949, 3.811], [8.461, 7.124, 3.19], [7.281, 0.421, 7.096], [7.586, 9.671, 6.291], [1.442, 5.648, 7.999], [4.41, 10.697, 7.736], [9.82, 1.937, 7.964], [9.886, 4.955, 4.619], [5.996, 3.503, 2.32], [10.294, 4.212, 0.173], [11.043, 7.501, 4.025], [11.616, 7.485, 1.074], [0.032, 10.201, 2.084], [0.614, 10.171, 4.637], [2.653, 0.941, 8.191], [6.141, 5.684, 7.341], [6.746, 10.112, 9.223], [2.987, 10.555, 3.031], [3.558, 6.244, 6.143], [9.126, 8.723, 10.594], [5.626, 4.279, 9.819], [6.97, 9.649, 2.903], [9.111, 11.543, 1.959], [10.75, 6.398, 7.069], [5.375, 11.029, 4.832], [8.741, 4.662, 7.173], [1.894, 7.682, 3.319], [8.842, 6.686, 0.532], [5.873, 1.931, 11.584], [4.471, 6.598, 0.067], [6.502, 7.08, 9.995]], "W": [[6.609, 2.021, 4.691], [4.523, 8.39, 2.503], [1.483, 0.987, 3.263], [4.091, 11.771, 10.587], [6.482, 0.721, 2.32], [0.912, 2.706, 8.557], [4.122, 1.555, 3.785], [4.783, 4.061, 5.176], [1.188, 3.283, 0.983], [9.989, 11.44, 6.39], [4.667, 1.493, 6.474], [5.531, 8.232, 7.445], [2.463, 8.775, 0.857], [10.478, 8.937, 6.417], [11.606, 5.237, 2.46], [7.269, 4.571, 0.009], [3.525, 9.031, 5.38], [7.219, 4.682, 4.662], [1.948, 7.364, 10.497], [9.22, 2.272, 5.504], [0.955, 5.384, 4.887], [6.378, 6.321, 1.912], [3.409, 2.748, 10.377], [0.003, 8.582, 8.736], [8.717, 5.73, 9.753], [11.383, 1.333, 1.283], [1.145, 7.752, 6.062], [4.884, 10.815, 1.16], [11.196, 6.601, 10.284], [5.504, 1.466, 8.978], [11.376, 3.777, 6.492], [2.084, 10.335, 9.758], [1.4, 1.19, 10.753], [7.234, 11.055, 0.081], [4.026, 6.238, 9.047], [9.309, 9.139, 1.363], [3.816, 3.763, 7.868], [8.075, 11.69, 4.443], [6.709, 3.078, 7.213], [11.676, 11.785, 8.908], [10.677, 1.991, 10.504], [2.24, 2.928, 5.805], [0.332, 1.123, 6.194], [8.366, 7.177, 5.651], [10.797, 4.294, 9.089], [5.795, 7.275, 4.874], [2.792, 11.74, 5.507], [8.472, 1.816, 0.415], [9.572, 9.619, 4.026], [1.355, 10.347, 7.138], [1.516, 4.68, 10.545], [0.029, 9.56, 11.232], [2.833, 8.276, 8.052], [8.186, 3.177, 9.787], [2.595, 3.75, 3.193], [8.451, 7.824, 8.146], [9.428, 10.403, 8.66]], "Zn": [[2.08, 5.955, 1.187], [10.723, 0.427, 3.902], [1.955, 11.278, 0.711], [8.061, 0.631, 9.777], [9.916, 11.33, 11.284], [3.955, 4.139, 0.734], [6.537, 8.557, 0.394], [8.638, 4.707, 2.264]]}}, "run_times": ["tight r²SCAN relaxation in our DFT code, 5 runs (100 atoms): 26 to 65 s each on 16 vCPUs (AMD EPYC, Intel Xeon).", "r²SCAN relaxations in our DFT code at a strain of each sign, 17 runs (100 atoms): 58 to 157 s each on 16 vCPUs (AMD EPYC, Intel Xeon)."]}